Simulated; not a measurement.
{"formula": "CdIn2S4", "space_group": "Fd-3m", "property": "lattice thermal conductivity", "of": {"temperature_K": 600}, "method": {"name": "the phonons' Boltzmann equation with three-phonon, four-phonon and isotope scattering, and wave-like tunnelling between branches, on forces from r²SCAN", "program": "The DFT code, phono3py 4.13 and FourPhonon 1.3, with our own scripts for the force constants", "known_error": "In our test of r²SCAN near 300 K on 7 crystals with such strongly damped phonons, it was typically a factor of 1.4 from the measured value, and mostly too low."}, "notes": ["The conductivity is a mean over directions, for the perfect lattice as it is at 0 K, whether or not that survives to this temperature.", "The force constants were fitted to the forces in 44 randomly displaced supercells, with Born charges found by perturbation theory with r²SCAN.", "The strongest bonds set the cubic forces' share, which says little of a loosely held atom.", "The carriers' medians are weighted by the heat that each mode carries, and that of the free path needn't be the product of the other two. These medians follow whichever modes still carry the heat, so more scattering can raise them.", "Branches are counted from the lowest at each wavevector.", "The phonons' mesh has 729 wavevectors, and a listed mode's share of the heat is that of all its equivalent wavevectors together. The modes nearest Γ also stand for the longer waves that the mesh misses, so their shares, and those of the lowest frequencies, depend on the mesh. The four-phonon rates are sampled at random, so the lifetime and share of a mode that is scattered mostly that way can be far off.", "Tunnelling between branches is in the conductivity, and is left out of the shares of the heat and of the medians.", "Wavevectors q are in the reciprocal axes of the conventional cell.", "The remaining notes are on the crystal's structure and ground state.", "The gap in r²SCAN is typically 20 to 30% too narrow, by our tests."], "caution": "Some of these results are doubtful; see the notes after them.", "structure": {"origin_choice": 2, "cell": {"a": 10.919}, "sites": [["Cd", "8a", 0.125, 0.125, 0.125], ["In", "16d", 0.5, 0.5, 0.5], ["S", "32e", 0.2595, 0.2595, 0.2595]], "relaxed_in": "r²SCAN", "starting_structure": "a measured one from the Crystallography Open Database"}, "values": {"conductivity_W_per_m_K": 2.8, "isotopically_pure_conductivity_W_per_m_K": 2.8, "conductivity_in_100_nm_grains_W_per_m_K": 1.6, "frequency_below_which_heat_is_carried_in_100_nm_grains_cm-1": {"50%": 43, "90%": 128}, "percent_of_heat_by_the_lowest_three_branches_in_100_nm_grains": 65, "lattice_thermal_diffusivity_mm2_per_s": 1.6, "isochoric_heat_capacity_MJ_per_m3_K": 1.75, "heat_carriers": {"median_free_path_nm": 62, "median_speed_km_per_s": 2.6, "median_lifetime_ps": 29, "percent_of_heat_capacity_that_carries_half_the_heat": 0.3}, "frequency_below_which_heat_is_carried_cm-1": {"50%": 30, "90%": 101}, "percent_of_heat_by_frequency_cm-1": {"0 to 20": 24, "20 to 40": 42, "40 to 60": 16, "60 to 80": 3, "80 to 100": 4, "100 to 120": 4, "120 to 140": 1, "over 140": 5}, "percent_of_heat_by_branch": {"1": 26, "2": 30, "3": 24, "4": 0, "5": 1, "6": 3, "7 to 42": 15}, "modes_that_carry_the_most_heat": [{"branch": 3, "at": "q = (1/9, 1/9, 1/9)", "equivalent_wavevectors": 8, "frequency_cm-1": 30, "speed_km_per_s": 5.0, "lifetime_ps": 53, "percent_of_heat": 13.8}, {"branch": 1, "at": "q = (1/9, 1/9, 1/9)", "equivalent_wavevectors": 8, "frequency_cm-1": 12, "speed_km_per_s": 2.0, "lifetime_ps": 150, "percent_of_heat": 6.1}, {"branch": 2, "at": "q = (1/9, 1/9, 1/9)", "equivalent_wavevectors": 8, "frequency_cm-1": 12, "speed_km_per_s": 2.0, "lifetime_ps": 150, "percent_of_heat": 6.1}, {"branch": 2, "at": "q = (2/9, 0, 0)", "equivalent_wavevectors": 6, "frequency_cm-1": 19, "speed_km_per_s": 2.6, "lifetime_ps": 110, "percent_of_heat": 5.4}, {"branch": 1, "at": "q = (2/9, 0, 0)", "equivalent_wavevectors": 6, "frequency_cm-1": 19, "speed_km_per_s": 2.6, "lifetime_ps": 110, "percent_of_heat": 5.4}, {"branch": 3, "at": "q = (2/9, 0, 0)", "equivalent_wavevectors": 6, "frequency_cm-1": 29, "speed_km_per_s": 4.2, "lifetime_ps": 35, "percent_of_heat": 4.6}, {"branch": 2, "at": "q = (2/9, 2/9, 0)", "equivalent_wavevectors": 12, "frequency_cm-1": 27, "speed_km_per_s": 2.6, "lifetime_ps": 49, "percent_of_heat": 4.2}, {"branch": 2, "at": "q = (1/3, 1/9, 1/9)", "equivalent_wavevectors": 24, "frequency_cm-1": 28, "speed_km_per_s": 2.3, "lifetime_ps": 35, "percent_of_heat": 4.0}], "heat_capacity_weighted_anharmonic_linewidth_percent_of_frequency": 5.3, "cubic_forces_at_classical_thermal_displacements_percent_of_harmonic": 27, "four_phonon_percent_of_heat_carrying_phonons_scattering": 16, "tunnelling_percent_of_conductivity": 12}, "ground_state": {"method": "r²SCAN", "program": "dft", "energy_above_hull_meV_per_atom": 0, "magnetic_order": "none"}, "notes_on_the_results": {"notes": ["The conductivity would be 18% higher without four-phonon scattering, and unchanged in the relaxation-time approximation.", "Our own correction for the longest sound waves, which phono3py's mesh samples poorly, gives 17% of the conductivity.", "The grains' walls are taken to scatter every phonon. The conductivity in grains includes 0.28 W/(m K) of tunnelling, which was calculated again with the walls' scattering added to the modes' widths.", "Tunnelling isn't calculated again for the mean values without four-phonon scattering and with one isotope of each element, but is held at 0.34 W/(m K).", "By the fitted force constants, the lowest optical mode at Γ is 54 cm⁻¹, with 87% of its kinetic energy on In and 13% on S; and the lowest mode of the waves that double the cell, at L, is 39 cm⁻¹, moving the atoms mostly across the wavevector, with 58% of its kinetic energy on In, 22% on S and 19% on Cd. Under 40 cm⁻¹ the fit can be off by tens of cm⁻¹, and can hide a weak instability. A mode can be low because its atoms are heavy, so these shares needn't show which atom is held most loosely.", "At 600 K its phonons are strongly damped. Heat then also shifts their frequencies, which is left out, and can change the value by a third or more.", "A separate calculation of its harmonic spectrum, by frozen waves, found no imaginary mode at its own wavevectors.", "The remaining notes are on the crystal's structure and ground state.", "Learned potentials relaxed some other structures of this formula and put them higher, and DFT didn't calculate them, so one may still be lower."]}, "run_times": {"this_property": ["Drawing of randomly displaced supercells: 1 s on 4 vCPUs (AMD EPYC).", "r²SCAN single point, 48 runs: from 9 s (42 atoms, 9 k-points) to 28 s (70 atoms, 12 k-points) on 16 vCPUs (AMD EPYC), summing to 13 min.", "r²SCAN DFPT permittivity and Born charges with their ground state (14 atoms, 4×4×4 k-mesh, further k-points of its own for the field's response): 18 s on 16 vCPUs (AMD EPYC).", "phono3py and FourPhonon, phonon Boltzmann transport with three-phonon scattering and randomly sampled four-phonon processes, after a fit of force constants to given forces (14 atoms, 729 three-phonon q-points): 95 s on 16 vCPUs (AMD EPYC).", "Together these used 3.9 vCPU-hours."]}}